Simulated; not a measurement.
{"formula": "BaPt2Au", "space_group": "R-3m", "property": "plasma frequency and Fermi velocity", "method": {"name": "r²SCAN", "program": "The DFT code and BoltzTraP2 26.3.1", "known_error": "In our tests on 28 metals, its plasma frequencies missed the measured ones by 13% in the median and were mostly too high, most of all in the magnets Fe and FeSn, at 1.7 and 2.6 times the measured."}, "notes": ["BoltzTraP2 interpolated the bands from 1465 irreducible k-points. The sums over the Fermi surface are at 300 K, without spin–orbit coupling. The plasma frequency is Drude's, unscreened. All electrons are taken to have one mean free path λ, which isn't calculated. Correlations that make electrons heavier are left out."], "structure": {"cell": {"a": 4.664, "c": 16.206}, "sites": [["Ba", "3a", 0, 0, 0], ["Pt", "6c", 0, 0, 0.1818], ["Au", "3b", 0, 0, 0.5]], "relaxed_in": "r²SCAN", "starting_structure": "a calculated one from the Alexandria database"}, "values": {"plasma_frequency_eV": 6.17, "rms_fermi_velocity_1e5_m_per_s": 9.32, "resistivity_times_mean_free_path_1e-16_ohm_m2": 12.3, "lowest_plasma_frequency_eV": 2.19, "highest_plasma_frequency_eV": 7.4, "resistivity_times_mean_free_path_along_best_axis_1e-16_ohm_m2": 8.66, "resistivity_times_mean_free_path_along_worst_axis_1e-16_ohm_m2": 82.5}, "ground_state": {"method": "r²SCAN", "program": "dft", "energy_above_hull_meV_per_atom": 71, "magnetic_order": "none"}, "notes_on_the_results": {"notes": ["The plasma frequency is 7.40 eV in the ab plane and 2.19 along c, with a root mean square of 6.17. On their own k-mesh, these sums have 0.43 states per eV and atom at the Fermi level.", "The resistivity times λ is 8.66 × 10⁻¹⁶ Ω m² in the ab plane and 82.5 along c, with a harmonic mean of 12.3."]}, "run_times": {"this_property": ["r²SCAN single point with band energies, 5 runs (4 atoms, 500 k-points): from 14 s (bands at 80 k-points) to 26 s (bands at 320 k-points) on 4 vCPUs (Intel Xeon), summing to 1.7 min.", "r²SCAN single point with band energies, 2 runs (4 atoms, 500 k-points): 10 s (bands at 550 k-points) and 13 s (bands at 1,465 k-points) on 16 vCPUs (Intel Xeon).", "BoltzTraP2, band interpolation and Boltzmann transport, 4 runs (4 atoms, 3 bands): from 9 s (208 irreducible k-points) to 15 s (1,465 irreducible k-points) on 4 vCPUs (AMD EPYC), summing to 43 s.", "Together these used 16 vCPU-minutes."]}}